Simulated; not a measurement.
{"formula": "C14H10N2O6V", "space_group": "P-1", "property": "magnetic ground state among collinear orders", "method": {"name": "r²SCAN+rVV10", "program": "dft", "known_error": "On insulators without a U in our tests, it told rightly whether a magnet has a net moment or is an antiferromagnet in 124 of 135, missed measured ordered moments by 0.4 μB on average, and gave an order to 9 of 22 that really have none. Its competing phases and elements may have used any of our builds. Put on one zero, their energies agreed within 0.13 meV per atom in nine of ten, but about one magnetic run in fifty ended in another state."}, "notes": ["The moments are spins alone, and a site's is that within a sphere whose radius is about 0.4 of its atom's shortest bond.", "A label such as O1 counts that element's sites, in the structure's order.", "Without a U, the gap in r²SCAN+rVV10 of a compound with moments on an open d shell can be several times too narrow."], "caution": "Some of these results are doubtful; see the notes after them.", "structure": {"cell": {"a": 7.525, "b": 9.655, "c": 9.609, "alpha": 90.54, "beta": 73.84, "gamma": 82.01}, "sites": [["N", "2i", 0.0514, 0.1556, 0.1876], ["N", "2i", 0.1778, 0.6825, 0.5914], ["H", "2i", 0.0923, 0.7504, 0.1762], ["H", "2i", 0.1588, 0.229, 0.5823], ["H", "2i", 0.1906, 0.5335, 0.9476], ["H", "2i", 0.2502, 0.1341, -0.0098], ["H", "2i", 0.2882, 0.8726, 0.9766], ["H", "2i", 0.2761, 0.6579, 0.8544], ["H", "2i", 0.2888, 0.4881, 0.4925], ["H", "2i", 0.3799, 0.0788, 0.3825], ["H", "2i", 0.5147, 0.5786, 0.2835], ["H", "2i", 0.5158, 0.835, 0.2686], ["V", "2i", 0.0098, 0.3962, 0.2333], ["C", "2i", 0.0484, 0.0564, 0.7028], ["C", "2i", 0.0557, 0.9094, 0.7041], ["C", "2i", 0.0803, 0.8637, 0.1793], ["C", "2i", 0.1693, 0.0778, 0.0769], ["C", "2i", 0.1674, 0.116, 0.5829], ["C", "2i", 0.1801, 0.8226, 0.5863], ["C", "2i", 0.1891, 0.9315, 0.069], ["C", "2i", 0.2885, 0.0324, 0.4721], ["C", "2i", 0.2962, 0.599, 0.4845], ["C", "2i", 0.2991, 0.8836, 0.4709], ["C", "2i", 0.3869, 0.3593, 0.0643], ["C", "2i", 0.3874, 0.3231, 0.2207], ["C", "2i", 0.4213, 0.6506, 0.3677], ["C", "2i", 0.422, 0.7927, 0.3598], ["O", "2i", 0.0562, 0.4452, 0.7065], ["O", "2i", 0.1593, 0.6172, 0.8959], ["O", "2i", 0.2186, 0.3987, 0.0532], ["O", "2i", 0.2257, 0.3372, 0.3124], ["O", "2i", 0.4636, 0.7159, 0.7513], ["O", "2i", 0.4693, 0.6514, 0.0341]], "relaxed_in": "r²SCAN+rVV10", "starting_structure": "a measured one from the Crystallography Open Database"}, "values": {"magnetic_order": "ferromagnetic", "kind_of_order_is_decided_in_this_method": false, "net_moment_μB_per_formula_unit": 1.0, "magnetisation_T": 0.035, "site_moments_μB": {"V": 0.66, "O1": -0.11}, "list_of_orders": [{"order": "parallel spins", "energy_meV_per_magnetic_atom": 0}, {"order": "spins opposed in none of the V–V pairs at 4.96 Å, all at 5.44 Å, none at 7.53 Å and all at 8.87 Å", "energy_meV_per_magnetic_atom": 0.0}, {"order": "spins opposed in none of the V–V pairs at 4.96 Å, none at 5.44 Å, all at 7.53 Å and none at 8.87 Å", "energy_meV_per_magnetic_atom": 0.0}, {"order": "spins opposed in none of the V–V pairs at 4.96 Å, none at 5.44 Å, all at 7.53 Å and all at 8.87 Å", "energy_meV_per_magnetic_atom": 0.0}, {"order": "spins opposed in all of the V–V pairs at 4.96 Å, all at 5.44 Å, none at 7.53 Å and none at 8.87 Å", "energy_meV_per_magnetic_atom": 0.1}]}, "ground_state": {"method": "r²SCAN+rVV10", "program": "dft", "energy_above_hull_meV_per_atom": 185}, "notes_on_the_results": {"notes": ["By their coarse meshes of k-points, the list's energies can be several meV off.", "The lowest orders that were compared lie within 1 meV per magnetic atom of each other, so in this method the crystal would order only below about 10 K, if at all, unless other pairs of spins couple more strongly.", "The magnetic order is undecided, since the lowest states are too close to rank with confidence. One of them has opposed spins and no net moment, and the values are for another.", "This is the lowest state found from 17 collinear starts. The list's distances and energies, per V, are from rougher runs with fewer k-points, on the structure relaxed from parallel spins. The gap depends on the order: in r²SCAN+rVV10 and on the same k-points, another state, with opposed spins and no net moment, has a gap that is 0.09 eV wider. The list leaves out further states, from +0.1 up."]}}